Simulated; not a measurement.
{"formula": "ScMnGa5", "space_group": "P4/mmm", "property": "relaxed structure and formation energy", "method": {"name": "r²SCAN", "program": "dft", "known_error": "On magnetic metals in our tests, it missed measured formation enthalpies by 0.08 eV per atom and volumes by 2% on average. Its competing phases and elements may have used any of our builds. Put on one zero, their energies agreed within 0.13 meV per atom in nine of ten, but about one magnetic run in fifty ended in another state."}, "notes": ["A learned potential took the relaxation's first steps, and DFT finished it. No distortion of lower symmetry was looked for, except any that an order of spins or orbitals brings, so the crystal may be unstable against one.", "The hull is built from a list of measured and predicted phases of these elements, in the same method. Most of those were relaxed by a learned potential and then loosely by DFT, which in a few left the potential's cell as it was.", "In our tests the cohesive energies of 22 transition metals missed by 0.4 eV per atom on average, and a compound carries its elements' errors in proportion.", "The states at the Fermi level are averaged over about 0.1 eV.", "A label such as Ga1 counts that element's sites, in the structure's order.", "The formation energy is relative to hcp Sc (ferromagnetic in r²SCAN, unlike the real metal; the moments lower that metal by about 40 meV per Sc atom), antiferromagnetic δ-Mn (lower in r²SCAN than its usual form) and α-Ga.", "Our list of phases has no other structure of this formula, so none was compared.", "r²SCAN can give a metal moments that are too large, or that the real one lacks, and can choose the wrong order."], "caution": "Some of these results are doubtful; see the notes after them.", "structure": {"cell": {"a": 4.192, "c": 6.685}, "sites": [["Sc", "1a", 0, 0, 0], ["Mn", "1b", 0, 0, 0.5], ["Ga", "1c", 0.5, 0.5, 0], ["Ga", "4i", 0, 0.5, 0.2966]], "relaxed_in": "r²SCAN", "before_relaxation": {"source": "a calculated one from the Alexandria database", "space_group": "P4/mmm", "cell": {"a": 4.159, "c": 6.802}, "sites": [["Sc", "1a", 0, 0, 0], ["Mn", "1b", 0, 0, 0.5], ["Ga", "1c", 0.5, 0.5, 0], ["Ga", "4i", 0, 0.5, 0.2984]]}}, "values": {"formation_energy_eV_per_atom": -0.358, "energy_above_hull_meV_per_atom": 14, "cohesive_energy_eV_per_atom": 3.42, "band_gap_eV": 0.0, "states_at_fermi_level_per_eV_per_atom": 0.35, "unenhanced_sommerfeld_coefficient_mJ_per_K2_per_mol_of_atoms": 0.83, "density_g_per_cm3": 6.34, "volume_Å3_per_atom": 16.78, "magnetic_order": "antiferromagnetic", "kind_of_order_is_decided_in_this_method": true, "net_moment_μB_per_formula_unit": 0.0, "dimensions_of_bonding": 3, "is_polar": false, "nearest_neighbours_Å": {"Mn–Ga": 2.5, "Ga–Ga": 2.72, "Sc–Ga": 2.89}, "neighbours": {"Sc": "12 Ga (8 at 2.89 and 4 at 2.96 Å) and 2 Mn at 3.34 Å", "Mn": "8 Ga at 2.50 Å and 2 Sc at 3.34 Å", "Ga1": "8 Ga at 2.89 Å and 4 Sc at 2.96 Å [cuboctahedron]", "Ga2": "2 Mn at 2.50 Å, 7 Ga (1 at 2.72, 2 at 2.89 and 4 at 2.96 Å) and 2 Sc at 2.89 Å"}, "lowest_mixture_of_other_formulas": [{"formula": "ScGa3", "space_group": "Pm-3m", "share_of_atoms": 0.571, "formation_energy_eV_per_atom": -0.513, "structure_is_from": "the Materials Project"}, {"formula": "MnGa4", "space_group": "Im-3m", "share_of_atoms": 0.238, "formation_energy_eV_per_atom": -0.14, "structure_is_from": "the Materials Project"}, {"formula": "MnGa", "space_group": "P4/mmm", "share_of_atoms": 0.191, "formation_energy_eV_per_atom": -0.236, "structure_is_from": "the Materials Project"}], "energy_above_that_mixture_meV_per_atom": 14}, "notes_on_the_results": {"notes": ["The relaxed crystal is itself among the listed phases, one built by analogy.", "Against the structure on which the magnetic orders were first compared, the lowest one's relaxation strains the crystal by up to 1.3%."]}, "run_times": {"relaxation_and_ground_state": ["The learned potential PET-OMat, first guess at the structure, which DFT may not use (7 atoms): 9 s on 4 vCPUs (AMD EPYC).", "r²SCAN single point, 10 runs: from 7 s (7 atoms, 294 k-points, light settings) to 25 s (7 atoms, 720 k-points, spin-polarised) on 4 vCPUs (AMD EPYC), summing to 2.4 min.", "r²SCAN single point, 3 runs (spin-polarised): from 7 s (14 atoms, 150 k-points, light settings) to 15 s (28 atoms, 72 k-points, light settings) on 16 vCPUs (AMD EPYC), summing to 34 s.", "r²SCAN relaxation, 2 runs (spin-polarised): 12 s (7 atoms, 384 k-points, 7 steps) and 14 s (14 atoms, 192 k-points, 5 steps) on 16 vCPUs (AMD EPYC).", "r²SCAN single point with band energies (14 atoms, 360 k-points, bands at 100 k-points, spin-polarised): 13 s on 16 vCPUs (AMD EPYC).", "Together these used 30 vCPU-minutes."]}}